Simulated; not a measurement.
{"formula": "BaSeO4", "space_group": "P2_1/c", "property": "phonon spectrum", "method": {"name": "harmonic phonons by finite displacements in r²SCAN", "program": "The DFT code for the forces and phonopy 4.13 for the interpolation, with our own scripts for the force constants and sums", "known_error": "In our tests of r²SCAN on insulators without moments, the highest optical frequency at Γ, without any longitudinal shift, was typically 1.3% from the measured one (91 crystals) and the entropy at 298 K 1.2% (62), with nine in ten within about 6 and 4%, but one soft polar mode was 30% too low."}, "notes": ["The force constants are from frozen waves at 8 distinct wavevectors, on a superlattice that is at least 14 Å across.", "The LO–TO splitting is from Born charges and ε∞ found by perturbation theory with r²SCAN.", "The optical frequencies at Γ are without the shift of the longitudinal modes.", "The sums over the modes are given whether or not the crystal survives to each temperature, and leave out anharmonicity and thermal expansion.", "An instability between the calculated wavevectors could be missed, as could a weak one to a uniform strain.", "The Debye temperature is that of a Debye spectrum with the same mean frequency, and can lie far from the usual one, which rests on the sound waves.", "The dispersion's lines are in the reciprocal axes of the conventional cell, and run from Γ up to the wave that doubles the primitive cell. A point with * is interpolated, which is least sure for the lowest branches, and can make a real mode imaginary. At ζ = 0 the longitudinal modes have their shift for that direction.", "Wavevectors q are in the reciprocal axes of the conventional cell.", "The remaining notes are on the crystal's structure and ground state.", "The gap in r²SCAN is typically 20 to 30% too narrow, by our tests."], "values": {"has_imaginary_modes": false, "highest_frequency_cm-1": 937, "optical_frequencies_at_gamma_cm-1": [53, 57, 58, 65, 72, 73, 80, 80, 87, 90, 91, 95, 99, 103, 104, 116, 118, 120, 123, 128, 129, 134, 135, 144, 151, 154, 158, 162, 171, 176, 176, 180, 186, 307, 309, 310, 321, 358, 368, 374, 382, 382, 384, 396, 408, 408, 412, 414, 424, 426, 437, 441, 443, 824, 826, 833, 840, 846, 847, 851, 863, 865, 868, 871, 876, 878, 889, 891, 894], "highest_longitudinal_frequency_at_gamma_cm-1": 937, "frequencies_at_zone_boundary_cm-1": {"q = (0, 0, 1/2)": [37, 37, 44, 44, 63, 63, 75, 75, 79, 79, 89, 89, 92, 92, 98, 98, 107, 107, 112, 112, 126, 126, 132, 132, 139, 139, 146, 146, 154, 154, 169, 169, 178, 178, 181, 181, 307, 307, 317, 317, 364, 364, 374, 374, 384, 384, 403, 403, 417, 417, 426, 426, 436, 436, 442, 442, 826, 826, 836, 836, 848, 848, 857, 857, 865, 865, 879, 879, 886, 886, 913, 913], "q = (0, 1/2, 0)": [38, 38, 45, 45, 58, 58, 75, 75, 80, 80, 84, 84, 87, 87, 98, 98, 113, 113, 114, 114, 127, 127, 135, 135, 138, 138, 149, 149, 156, 156, 163, 163, 175, 175, 185, 185, 304, 304, 320, 320, 365, 365, 379, 379, 391, 391, 403, 403, 411, 411, 420, 420, 432, 432, 443, 443, 828, 828, 839, 839, 847, 847, 868, 868, 870, 870, 873, 873, 883, 883, 904, 904], "q = (0, 1/2, 1/2)": [38, 38, 63, 63, 66, 66, 73, 73, 84, 84, 84, 84, 96, 96, 99, 99, 112, 112, 120, 120, 122, 122, 129, 129, 139, 139, 145, 145, 155, 155, 163, 163, 172, 172, 185, 185, 312, 312, 313, 313, 368, 368, 374, 374, 389, 389, 394, 394, 421, 421, 423, 423, 437, 437, 440, 440, 829, 829, 835, 835, 849, 849, 855, 855, 866, 866, 879, 879, 899, 899, 901, 901], "q = (1/2, 0, 0)": [41, 50, 64, 66, 66, 71, 77, 78, 85, 89, 91, 92, 93, 96, 102, 102, 105, 108, 114, 123, 125, 126, 131, 138, 138, 142, 142, 147, 151, 157, 165, 166, 174, 182, 184, 193, 305, 308, 315, 319, 357, 358, 359, 369, 380, 382, 398, 406, 408, 412, 415, 416, 450, 453, 455, 456, 827, 828, 834, 835, 844, 845, 855, 859, 863, 863, 874, 878, 883, 889, 910, 937], "q = (1/2, 0, 1/2)": [47, 47, 49, 49, 68, 68, 75, 75, 79, 79, 94, 94, 99, 99, 99, 99, 107, 107, 110, 110, 123, 123, 135, 135, 146, 146, 147, 147, 159, 159, 163, 163, 175, 175, 189, 189, 305, 305, 317, 317, 360, 360, 365, 365, 381, 381, 402, 402, 407, 407, 419, 419, 451, 451, 461, 461, 827, 827, 836, 836, 850, 850, 854, 854, 867, 867, 873, 873, 886, 886, 919, 919], "q = (1/2, 1/2, 1/2)": [57, 57, 62, 62, 73, 73, 76, 76, 78, 78, 89, 89, 96, 96, 103, 103, 112, 112, 120, 120, 128, 128, 130, 130, 142, 142, 145, 145, 154, 154, 161, 161, 183, 183, 184, 184, 304, 304, 317, 317, 361, 361, 363, 363, 390, 390, 394, 394, 407, 407, 418, 418, 454, 454, 454, 454, 831, 831, 835, 835, 849, 849, 854, 854, 868, 868, 874, 874, 888, 888, 914, 914], "q = (1/2, 1/2, 0)": [64, 64, 69, 69, 75, 75, 83, 83, 86, 86, 90, 90, 97, 97, 98, 98, 106, 106, 114, 114, 129, 129, 135, 135, 140, 140, 144, 144, 152, 152, 167, 167, 173, 173, 191, 191, 311, 311, 313, 313, 356, 356, 365, 365, 388, 388, 395, 395, 410, 410, 414, 414, 450, 450, 456, 456, 828, 828, 834, 834, 844, 844, 859, 859, 863, 863, 877, 877, 893, 893, 918, 918]}, "dispersion_cm-1": {"(ζ, 0, 0)": {"ζ = 0": [0, 0, 0, 53, 57, 58, 65, 72, 73, 80, 81, 87, 91, 92, 95, 103, 104, 110, 116, 118, 120, 123, 128, 134, 135, 144, 151, 154, 154, 158, 171, 176, 176, 180, 184, 187, 307, 309, 310, 321, 358, 368, 374, 382, 382, 384, 402, 408, 408, 414, 414, 424, 437, 441, 443, 456, 826, 832, 833, 840, 846, 847, 851, 863, 865, 870, 871, 876, 878, 889, 894, 937], "ζ = 1/4*": [27, 38, 55, 57, 62, 71, 72, 77, 79, 83, 86, 87, 89, 92, 98, 103, 107, 111, 114, 118, 122, 124, 130, 133, 134, 143, 147, 151, 153, 166, 168, 169, 171, 180, 185, 190, 306, 308, 313, 320, 357, 364, 367, 374, 381, 382, 403, 404, 408, 413, 413, 421, 443, 449, 451, 456, 826, 830, 834, 838, 845, 846, 852, 862, 863, 865, 873, 881, 882, 885, 903, 937], "ζ = 1/2": [41, 50, 64, 66, 66, 71, 77, 78, 85, 89, 91, 92, 93, 96, 102, 102, 105, 108, 114, 123, 125, 126, 131, 138, 138, 142, 142, 147, 151, 157, 165, 166, 174, 182, 184, 193, 305, 308, 315, 319, 357, 358, 359, 369, 380, 382, 398, 406, 408, 412, 415, 416, 450, 453, 455, 456, 827, 828, 834, 835, 844, 845, 855, 859, 863, 863, 874, 878, 883, 889, 910, 937]}, "(0, ζ, 0)": {"ζ = 0": [0, 0, 0, 53, 57, 58, 66, 72, 73, 80, 81, 87, 90, 91, 95, 99, 103, 104, 116, 120, 122, 128, 129, 134, 135, 141, 144, 151, 158, 162, 171, 173, 176, 180, 182, 186, 307, 309, 310, 321, 358, 373, 374, 382, 384, 396, 408, 408, 410, 412, 414, 424, 426, 437, 441, 443, 824, 833, 840, 840, 846, 847, 863, 865, 868, 870, 876, 878, 878, 889, 891, 915], "ζ = 1/4*": [19, 24, 48, 51, 56, 58, 64, 74, 74, 78, 80, 83, 91, 93, 95, 103, 109, 110, 113, 117, 124, 126, 129, 134, 138, 140, 143, 153, 158, 162, 164, 171, 175, 177, 183, 186, 305, 306, 316, 322, 360, 371, 375, 383, 385, 395, 405, 406, 410, 412, 417, 423, 429, 435, 442, 444, 825, 832, 839, 839, 847, 848, 865, 866, 870, 871, 875, 876, 880, 887, 896, 912], "ζ = 1/2": [38, 38, 45, 45, 58, 58, 75, 75, 80, 80, 84, 84, 87, 87, 98, 98, 113, 113, 114, 114, 127, 127, 135, 135, 138, 138, 149, 149, 156, 156, 163, 163, 175, 175, 185, 185, 304, 304, 320, 320, 365, 365, 379, 379, 391, 391, 403, 403, 411, 411, 420, 420, 432, 432, 443, 443, 828, 828, 839, 839, 847, 847, 868, 868, 870, 870, 873, 873, 883, 883, 904, 904]}, "(0, 0, ζ)": {"ζ = 0": [0, 0, 0, 53, 57, 58, 65, 72, 73, 80, 80, 87, 91, 93, 95, 103, 104, 112, 116, 118, 120, 123, 128, 129, 135, 144, 151, 152, 154, 158, 171, 172, 176, 176, 180, 195, 307, 309, 310, 321, 358, 368, 374, 382, 382, 384, 407, 408, 408, 414, 424, 424, 437, 440, 441, 443, 824, 826, 833, 840, 847, 850, 851, 863, 865, 871, 876, 878, 886, 889, 894, 923], "ζ = 1/4*": [19, 24, 46, 50, 56, 63, 63, 74, 76, 78, 79, 87, 92, 95, 98, 102, 104, 111, 113, 116, 120, 126, 130, 131, 138, 141, 149, 150, 153, 163, 163, 170, 175, 177, 181, 190, 307, 309, 311, 321, 360, 367, 373, 377, 383, 385, 402, 407, 415, 415, 425, 425, 436, 440, 441, 443, 825, 826, 834, 838, 847, 850, 852, 862, 864, 869, 877, 882, 884, 886, 903, 920], "ζ = 1/2": [37, 37, 44, 44, 63, 63, 75, 75, 79, 79, 89, 89, 92, 92, 98, 98, 107, 107, 112, 112, 126, 126, 132, 132, 139, 139, 146, 146, 154, 154, 169, 169, 178, 178, 181, 181, 307, 307, 317, 317, 364, 364, 374, 374, 384, 384, 403, 403, 417, 417, 426, 426, 436, 436, 442, 442, 826, 826, 836, 836, 848, 848, 857, 857, 865, 865, 879, 879, 886, 886, 913, 913]}}, "density_of_states": {"bin_width_cm-1": 50, "percent_of_modes": [2, 19, 17, 12, 0, 0, 6, 10, 10, 2, 0, 0, 0, 0, 0, 0, 8, 11, 3]}, "mean_frequency_cm-1": 357, "mean_frequency_by_element_cm-1": {"Ba": 97, "Se": 335, "O": 427}, "debye_temperature_of_the_mean_frequency_K": 684, "widest_gap_cm-1": 357, "branch_groups": [{"branches": 36, "range_cm-1": [0, 197], "kinetic_energy_percent": {"O": 48, "Ba": 33, "Se": 19}}, {"branches": 4, "range_cm-1": [304, 322], "kinetic_energy_percent": {"O": 98}}, {"branches": 16, "range_cm-1": [356, 467], "kinetic_energy_percent": {"O": 84, "Se": 15}}, {"branches": 16, "range_cm-1": [824, 937], "kinetic_energy_percent": {"O": 84, "Se": 16}}], "zero_point_energy_meV_per_atom": 66.3, "vibrational_free_energy_meV_per_atom": {"50 K": 66, "100 K": 63, "200 K": 48, "298 K": 26, "600 K": -77, "1000 K": -269}, "vibrational_entropy_J_per_K_mol_atoms": {"50 K": 3.1, "100 K": 8.9, "200 K": 18.1, "298 K": 25.1, "600 K": 39.8, "1000 K": 51.8}, "isochoric_heat_capacity_J_per_K_mol_atoms": {"50 K": 5.8, "100 K": 10.8, "200 K": 15.9, "298 K": 18.9, "600 K": 22.8, "1000 K": 24.1}, "isochoric_specific_heat_at_298_K_J_per_g_K": 0.404, "mean_on_site_force_constant_N_per_m": {"Ba": 91, "Se": 956, "O": 254}, "rms_displacement_along_one_axis_at_298_K_Å": {"Ba": 0.099, "Se": 0.093, "O": 0.134}, "rms_displacement_along_one_axis_at_0_K_Å": {"Ba": 0.039, "Se": 0.039, "O": 0.069}, "rms_displacement_by_axis_at_298_K_Å": {"Ba": {"a": 0.1, "b": 0.096, "c": 0.094}, "Se": {"a": 0.091, "b": 0.093, "c": 0.091}, "O": {"a": 0.125, "b": 0.139, "c": 0.126}}}, "measured": ["Measured on BaSeO4 (Pnma): standard entropy 42 cal/(mol K) (298 K).", "Measured on BaSeO4 (Pnma): standard entropy 29.3 J/(K·mol of atoms) (298 K)."], "structure": {"cell": {"a": 7.165, "b": 7.687, "c": 9.114, "beta": 127.55}, "sites": [["Ba", "4e", 0.1774, 0.1618, 0.2809], ["Se", "4e", 0.3027, 0.6693, 0.1897], ["O", "4e", 0.1149, 0.6672, 0.6192], ["O", "4e", 0.2013, 0.5109, 0.2441], ["O", "4e", 0.3119, 0.6197, 0.018], ["O", "4e", 0.4272, 0.2225, 0.1359]], "relaxed_in": "r²SCAN", "starting_structure": "a calculated one from the Alexandria database"}, "ground_state": {"method": "r²SCAN", "program": "dft", "energy_above_hull_meV_per_atom": 6, "magnetic_order": "none"}, "notes_on_the_results": {"notes": ["The zone's boundary is listed only where a wave doubles the cell. The softest mode there has 54% of its kinetic energy on Ba, 23% on O and 23% on Se, and moves the atoms mostly along a.", "The remaining notes are on the crystal's structure and ground state.", "The crystal lies 6 meV per atom above another structure of this formula, a measured one (COD 8102886) in space group Pnma."]}, "run_times": {"this_property": ["r²SCAN single point (24 atoms, 32 k-points): 20 s on 4 vCPUs (AMD EPYC).", "r²SCAN single point, 162 runs: from 6 s (24 atoms, 32 k-points) to 27 s (48 atoms, 16 k-points) on 16 vCPUs (AMD EPYC), summing to 37 min.", "r²SCAN DFPT permittivity and Born charges with their ground state (24 atoms, 24 k-points, further k-points of its own for the field's response): 21 s on 16 vCPUs (AMD EPYC).", "phonopy, phonon spectrum and thermal properties from given force constants (24 atoms): 15 s on 4 vCPUs (Intel Xeon).", "phonopy, phonon density of states from given force constants (24 atoms): 4 s on 4 vCPUs (Intel Xeon).", "phonopy, phonon dispersion from given force constants (24 atoms): 2 s on 4 vCPUs (Intel Xeon).", "Together these used 10 vCPU-hours."]}}